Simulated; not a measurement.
{"subject": "Diffusion of La along the Σ3 (111)[1-10] symmetric tilt boundary of Mo (bcc)", "series": ["Solutes and the host's own atoms diffusing along the Σ3 (111)[1-10] symmetric tilt boundary of Mo (bcc), in which the moving element changes", "Diffusion of La along grain boundaries of Mo (bcc), in which the boundary changes", "Diffusion of La along the Σ3 (111)[1-10] symmetric tilt boundary of metals, in which the host changes"], "method": "Plane-wave PAW r²SCAN, at a cutoff of 450 eV, with no spin–orbit coupling, zero-point energy, tunnelling or entropy. The periodic cell has 120 sites and one defect, 8.9 Å from its images. Its size is fixed, as are the atoms at its second boundary, 13.9 Å away. The perfect crystal's cell has 128 sites, and meshes that are about as dense. A learned potential proposed the defect's forms and the hops between them, some of several atoms at once, within about 4.5 Å of the boundary. An optimiser of ours then relaxed on r²SCAN's forces the forms that might be lowest, and the forms and saddles of the lowest routes, aiming at 0.03 eV/Å, on 6 k-points and with a Gaussian smearing of 0.25 eV. Those runs had no spin. It passed by those of the host's hops that the potential, corrected by the case's DFT results, put about 0.3 eV or more under their route's top. Hops in which atoms pass from site to site in a ring round the cell were left out. Each relaxed hop was traced from end to end, in steps that move no atom by more than about 1 Å, so a short one may have no points but its ends and its top. No frequencies were calculated. Each energy is a single point on 30 k-points, with a search for lower electronic states, extrapolated from a smearing of 0.15 eV. There the program solves a few k-points and interpolates to the rest, and the search's trials take a coarser mesh. The other methods are such single points on r²SCAN's deciding structures, on 30 k-points, scaled to their own volume of Mo: PBEsol (300 eV, lengths × 0.9932) and RPBE (300 eV, lengths × 1.008). Lengths, charges and moments are r²SCAN's. A route is a chain of hops that carries La on without end, at least partly along the named direction, and its migration barrier is its highest point over that defect's lowest form. A guest and its vacancy or extra atom travel together, within about half the cell's width, so routes on which they part are left out. Each activation energy counts from the lowest state in its own cell, so where the boundary binds the mover it can have a higher one than the crystal and still carry more. An activation energy adds the cost of forming that defect from the lowest state of La in the same cell, with the host's atoms taken from or given to the perfect crystal.", "known_errors": "In random cases without a gap, a second search, twice as hard and on another potential, changed the easiest direction's value by 0.03 eV on average (2% of the mean value), and by over 0.1 eV in 4 of 32, and the other direction's by 0.02 eV on average (1% of the mean value), and by over 0.1 eV in 3 of 32. In tests, mostly of metals' grain boundaries, a new search in a cell of about twice the area changed the easiest direction's value by 0.15 eV on average (8% of the mean value), and by over 0.1 eV in 7 of 12, and the other direction's by 0.13 eV on average (6% of the mean value), and by over 0.1 eV in 3 of 11. One ordered boundary or interface at 0 K isn't a real one, which is more disordered and has many routes.", "lab_check": "This sort missed its lab check, of activation energies in metals. Differences between guests in one metal were off by 0.41 eV, or 148% of their measured size. Differences between metals' self-diffusion were off by 0.50 eV, or 54% of their measured size. Most guests' measurements are of the triple product, which includes segregation, and were compared with the route's top over the guest in the perfect crystal. The median of three of our higher-energy boundaries stood for a polycrystal. Each was taken in its easiest direction, though a real polycrystal needs the harder ones too.", "clean_boundary": {"method": "r²SCAN", "crystal": "bcc", "sigma": 3, "disorientation_deg": 60.0, "energy_J_m2": 2.026, "excess_volume_A": 0.26, "work_of_separation_J_m2": 4.41, "roomiest_hole_radius_A": 2.1, "roomiest_hole_radius_in_the_bulk_A": 1.76, "repeat_in_coincidence_cells": 1, "found_by": "A search of 2,861 trials on interatomic potentials, ranked by the learned PET-MAD, varied the grains' slide, the boundary's number of atoms and its repeat, at the crystal's composition. r²SCAN relaxed the lowest candidates, and this is the lowest of those that ended soundly, or the simplest that ties with it. Another form lies within 3% of its energy."}, "in_the_perfect_crystal": [{"defect": "La on a site", "searched": {"PET-MAD": {"starts": 5, "forms": 1}, "r²SCAN": {"forms": 1}}, "forms": [{"form": "A", "La": {"neighbours_A": {"Mo": [2.79, 2.79, 2.79, 2.79, 2.79, 2.79, 2.79, 2.79, 3.23, 3.23, 3.23, 3.23, 3.23, 3.23]}, "next_atom_beyond_those_A": 4.47, "Voronoi_volume_A3": 16.8, "from_the_nearest_Mo_site_A": 0.0, "Bader_charge_e": 0.42}, "over_the_lowest_form_eV": {"r²SCAN": 0.0}}], "lowest_form_over_the_lowest_state_of_La_here_eV": {"r²SCAN": 0.0, "PBEsol": 0.0, "RPBE": 0.0}}, {"defect": "La in place of Mo, with one Mo vacancy", "searched": {"PET-MAD": {"starts": 25, "forms": 6, "paths": 15}, "r²SCAN": {"forms": 2, "paths": 1}}, "forms": [{"form": "A", "La": {"neighbours_A": {"Mo": [2.77, 2.77, 2.78, 2.78, 2.78, 2.78]}, "next_atom_beyond_those_A": 3.44, "Voronoi_volume_A3": 21.0, "from_the_nearest_Mo_site_A": 1.36, "Bader_charge_e": 0.7}, "emptiest_Mo_site_before_it_was_emptied": {"neighbours_A": {"Mo": [2.73, 2.73, 2.73, 2.73, 2.73, 2.73, 2.73, 2.73, 3.15, 3.15, 3.15, 3.15, 3.15, 3.15]}, "next_atom_beyond_those_A": 4.46, "Voronoi_volume_A3": 15.6}, "nearest_atom_to_that_site_now_A": 1.37, "La_to_that_A": 1.37, "over_the_lowest_form_eV": {"r²SCAN": 0.0}}, {"form": "B", "La": {"neighbours_A": {"Mo": [2.77, 2.77, 2.79, 2.79, 2.8, 2.8, 2.82, 2.82, 3.21, 3.21, 3.23, 3.23, 3.25, 3.25]}, "next_atom_beyond_those_A": 4.44, "Voronoi_volume_A3": 16.8, "from_the_nearest_Mo_site_A": 0.05, "Bader_charge_e": 0.43}, "emptiest_Mo_site_before_it_was_emptied": {"neighbours_A": {"Mo": [2.73, 2.73, 2.73, 2.73, 2.73, 2.73, 2.73, 2.73, 3.15, 3.15, 3.15, 3.15, 3.15, 3.15]}, "next_atom_beyond_those_A": 4.46, "Voronoi_volume_A3": 15.6}, "nearest_atom_to_that_site_now_A": 2.67, "La_to_that_A": 4.41, "over_the_lowest_form_eV": {"r²SCAN": 1.47}}], "lowest_form_over_the_lowest_state_of_La_here_eV": {"r²SCAN": 1.51, "PBEsol": 1.65, "RPBE": 1.36}, "main_hops": [{"hop": 1, "between_forms": ["A", "B"], "atoms_that_move_A": [["Mo", 2.7], ["La", 1.32]], "La_at_the_top": {"neighbours_A": {"Mo": [2.75, 2.75, 2.76, 2.85, 2.88, 2.88, 2.97, 3.07, 3.13, 3.17, 3.17, 3.31, 3.31, 3.32]}, "next_atom_beyond_those_A": 4.27, "Voronoi_volume_A3": 17.8, "Bader_charge_e": 0.55}, "top_over_its_two_ends_eV": {"r²SCAN": [2.47, 1.01]}, "top_over_the_lowest_form_eV": {"r²SCAN": 2.47}}], "lowest_route_in_any_direction": {"hops_in_a_repeat": 4, "repeat_A": 3.15, "highest_hop": 1, "migration_barrier_eV": {"r²SCAN": 2.47, "PBEsol": 2.24, "RPBE": 2.2}}}, {"defect": "La as an interstitial, or on a site beside an interstitial Mo atom", "not_calculated": "The learned potential put this defect's forms, and any routes that it found, over 1 eV above another's."}], "at_the_boundary": [{"defect": "La on a site", "searched": {"PET-MAD": {"starts": 25, "forms": 9}, "r²SCAN": {"forms": 3}}, "forms": [{"form": "A", "La": {"height_A": 1.33, "neighbours_A": {"Mo": [2.72, 2.74, 2.75, 2.98, 3.05, 3.05, 3.07, 3.09, 3.09, 3.37, 3.39]}, "next_atom_beyond_those_A": 3.54, "Voronoi_volume_A3": 19.4, "from_the_nearest_Mo_site_A": 0.59, "Bader_charge_e": 0.75}, "over_the_lowest_form_eV": {"r²SCAN": 0.0}}], "lowest_form_over_the_lowest_state_of_La_here_eV": {"r²SCAN": 0.06, "PBEsol": 0.0, "RPBE": 0.13}}, {"defect": "La in place of Mo, with one Mo vacancy", "searched": {"PET-MAD": {"starts": 261, "forms": 234, "paths": 669}, "r²SCAN": {"forms": 23, "paths": 13, "further_tops_looked_at": 33}}, "forms": [{"form": "A", "La": {"height_A": 0.01, "neighbours_A": {"Mo": [3.19, 3.19, 3.22, 3.23, 3.25, 3.25, 3.26, 3.26, 3.27, 3.71, 3.71, 3.76, 3.77, 3.81, 3.82, 3.84, 3.85]}, "next_atom_beyond_those_A": 4.57, "Voronoi_volume_A3": 25.3, "from_the_nearest_Mo_site_A": 1.22, "Bader_charge_e": 1.09}, "emptiest_Mo_site_before_it_was_emptied": {"height_A": 1.21, "neighbours_A": {"Mo": [2.44, 2.57, 2.66, 2.67, 2.67, 2.73, 2.87, 2.95, 3.05, 3.05, 3.05]}, "next_atom_beyond_those_A": 3.91, "Voronoi_volume_A3": 15.4}, "nearest_atom_to_that_site_now_A": 1.22, "La_to_that_A": 1.22, "over_the_lowest_form_eV": {"r²SCAN": 0.0}}, {"form": "B", "La": {"height_A": 0.25, "neighbours_A": {"Mo": [2.71, 2.8, 2.91, 3.08, 3.1, 3.11, 3.14, 3.22, 3.27, 3.28, 3.35]}, "next_atom_beyond_those_A": 3.62, "Voronoi_volume_A3": 22.1, "from_the_nearest_Mo_site_A": 0.6, "Bader_charge_e": 0.84}, "emptiest_Mo_site_before_it_was_emptied": {"height_A": 1.21, "neighbours_A": {"Mo": [2.44, 2.57, 2.66, 2.67, 2.67, 2.73, 2.87, 2.95, 3.05, 3.05, 3.05]}, "next_atom_beyond_those_A": 3.91, "Voronoi_volume_A3": 15.4}, "nearest_atom_to_that_site_now_A": 2.27, "La_to_that_A": 2.27, "over_the_lowest_form_eV": {"r²SCAN": 1.48}}, {"form": "C", "La": {"height_A": 1.13, "neighbours_A": {"Mo": [2.61, 2.63]}, "next_atom_beyond_those_A": 2.95, "Voronoi_volume_A3": 22.2, "from_the_nearest_Mo_site_A": 0.87, "Bader_charge_e": 0.85}, "emptiest_Mo_site_before_it_was_emptied": {"height_A": 0.01, "neighbours_A": {"Mo": [2.73, 2.74, 2.83, 2.85, 2.86, 2.87, 2.95, 2.96, 3.11, 3.12, 3.19, 3.22, 3.29, 3.31]}, "next_atom_beyond_those_A": 4.46, "Voronoi_volume_A3": 18.1}, "nearest_atom_to_that_site_now_A": 2.36, "La_to_that_A": 2.36, "over_the_lowest_form_eV": {"r²SCAN": 2.11}}], "lowest_form_over_the_lowest_state_of_La_here_eV": {"r²SCAN": 0.0, "PBEsol": 0.18, "RPBE": 0.0}, "main_hops": [{"hop": 1, "between_forms": ["one that isn't listed", "one that isn't listed"], "atoms_that_move_A": [["Mo", 2.56]], "Mo_at_the_top": {"height_A": 0.76, "neighbours_A": {"Mo": [2.44, 2.58, 2.58, 2.68]}, "next_atom_beyond_those_A": 3.08, "Voronoi_volume_A3": 20.8, "Bader_charge_e": 0.1}, "top_over_the_lowest_form_eV": {"r²SCAN": 2.93}}, {"hop": 2, "between_forms": ["one that isn't listed", "one that isn't listed"], "atoms_that_move_A": [["La", 2.58], ["Mo", 2.48]], "La_at_the_top": {"height_A": 0.18, "neighbours_A": {"Mo": [2.73, 2.82, 2.83, 2.85, 2.95, 3.1, 3.12, 3.17, 3.33, 3.36, 3.43, 3.48, 3.6]}, "next_atom_beyond_those_A": 4.13, "Voronoi_volume_A3": 21.3, "Bader_charge_e": 0.76}, "top_over_the_lowest_form_eV": {"r²SCAN": 2.93}}, {"hop": 3, "between_forms": ["one that isn't listed", "one that isn't listed"], "atoms_that_move_A": [["Mo", 2.62]], "Mo_at_the_top": {"height_A": 0.74, "neighbours_A": {"Mo": [2.42, 2.57, 2.58, 2.71]}, "next_atom_beyond_those_A": 3.14, "Voronoi_volume_A3": 20.9, "Bader_charge_e": 0.09}, "top_over_the_lowest_form_eV": {"r²SCAN": 2.94}}, {"hop": 4, "between_forms": ["C", "B"], "atoms_that_move_A": [["Mo", 3.04], ["La", 2.05]], "La_at_the_top": {"height_A": 0.09, "neighbours_A": {"Mo": [2.74, 2.79, 2.9, 2.92, 2.92, 2.99, 3.08, 3.08, 3.25, 3.32, 3.33, 3.33, 3.39]}, "next_atom_beyond_those_A": 4.34, "Voronoi_volume_A3": 20.0, "Bader_charge_e": 0.69}, "top_over_its_two_ends_eV": {"r²SCAN": [0.87, 1.5]}, "top_over_the_lowest_form_eV": {"r²SCAN": 2.98}}], "lowest_route_along_[1-10]": {"hops_in_a_repeat": 15, "repeat_A": {"[1-10]": 2.23, "[11-2]": 3.86}, "highest_hop": 4, "migration_barrier_eV": {"r²SCAN": 2.98, "PBEsol": 2.87, "RPBE": 2.87}}, "lowest_route_along_[11-2]": {"hops_in_a_repeat": 15, "repeat_A": {"[1-10]": 2.23, "[11-2]": 3.86}, "highest_hop": 4, "migration_barrier_eV": {"r²SCAN": 2.98, "PBEsol": 2.87, "RPBE": 2.87}}}, {"defect": "La as an interstitial, or on a site beside an interstitial Mo atom", "searched": {"PET-MAD": {"starts": 208, "forms": 117, "paths": 953}, "r²SCAN": {"forms": 11, "paths": 8, "further_tops_looked_at": 20}}, "forms": [{"form": "A", "La": {"height_A": 1.29, "neighbours_A": {"Mo": [2.72, 2.77, 2.77, 3.02, 3.03, 3.04, 3.08, 3.18, 3.21, 3.37]}, "next_atom_beyond_those_A": 3.48, "Voronoi_volume_A3": 19.9, "from_the_nearest_Mo_site_A": 0.64, "Bader_charge_e": 0.77}, "Mo_atom_farthest_off_a_site": {"height_A": 0.29, "neighbours_A": {"Mo": [2.33, 2.48, 2.64, 2.65, 2.66, 2.72, 2.79, 2.91, 2.99, 3.01, 3.02]}, "next_atom_beyond_those_A": 3.37, "Voronoi_volume_A3": 14.5, "from_the_nearest_Mo_site_A": 1.64}, "La_to_that_A": 4.54, "host_atoms_well_off_their_sites": 3, "over_the_lowest_form_eV": {"r²SCAN": 0.0}}, {"form": "B", "La": {"height_A": 0.89, "neighbours_A": {"Mo": [2.48, 2.82, 2.82, 3.04, 3.05, 3.07, 3.22]}, "next_atom_beyond_those_A": 3.39, "Voronoi_volume_A3": 21.3, "from_the_nearest_Mo_site_A": 0.64, "Bader_charge_e": 0.74}, "Mo_atom_farthest_off_a_site": {"height_A": 0.09, "neighbours_A": {"Mo": [2.32, 2.39, 2.67, 2.81, 2.84, 2.85, 2.88, 2.9, 2.93, 2.94], "La": [3.04]}, "next_atom_beyond_those_A": 3.84, "Voronoi_volume_A3": 15.3, "from_the_nearest_Mo_site_A": 1.84}, "La_to_that_A": 3.04, "host_atoms_well_off_their_sites": 2, "over_the_lowest_form_eV": {"r²SCAN": 1.84}}, {"form": "C", "La": {"height_A": 0.01, "neighbours_A": {"Mo": [2.75, 2.82, 3.1, 3.13, 3.17, 3.22, 3.37]}, "next_atom_beyond_those_A": 3.58, "Voronoi_volume_A3": 25.0, "from_the_nearest_Mo_site_A": 1.29, "Bader_charge_e": 1.01}, "Mo_atom_farthest_off_a_site": {"height_A": 0.03, "neighbours_A": {"Mo": [2.36, 2.36, 2.64, 2.78, 2.8, 2.84, 2.93, 2.95, 3.06], "La": [2.82]}, "next_atom_beyond_those_A": 3.91, "Voronoi_volume_A3": 15.5, "from_the_nearest_Mo_site_A": 1.89}, "La_to_that_A": 2.82, "host_atoms_well_off_their_sites": 3, "over_the_lowest_form_eV": {"r²SCAN": 2.05}}, {"form": "D", "La": {"height_A": 0.2, "neighbours_A": {"Mo": [2.54, 2.96, 3.07, 3.12, 3.12, 3.15, 3.21, 3.26, 3.31, 3.31, 3.39, 3.43]}, "next_atom_beyond_those_A": 3.72, "Voronoi_volume_A3": 22.6, "from_the_nearest_Mo_site_A": 0.62, "Bader_charge_e": 0.91}, "Mo_atom_farthest_off_a_site": {"height_A": 0.11, "neighbours_A": {"Mo": [2.33, 2.39]}, "next_atom_beyond_those_A": 2.66, "Voronoi_volume_A3": 15.4, "from_the_nearest_Mo_site_A": 1.81}, "La_to_that_A": 3.21, "host_atoms_well_off_their_sites": 2, "over_the_lowest_form_eV": {"r²SCAN": 2.41}}], "lowest_form_over_the_lowest_state_of_La_here_eV": {"r²SCAN": 0.98, "PBEsol": 0.98, "RPBE": 1.0}, "main_hops": [{"hop": 1, "between_forms": ["D", "B"], "atoms_that_move_A": [["La", 1.71], ["Mo", 1.7]], "La_at_the_top": {"height_A": 0.61, "neighbours_A": {"Mo": [2.47, 2.82, 2.87, 2.95]}, "next_atom_beyond_those_A": 3.4, "Voronoi_volume_A3": 23.5, "Bader_charge_e": 0.91}, "top_over_its_two_ends_eV": {"r²SCAN": [0.24, 0.81]}, "top_over_the_lowest_form_eV": {"r²SCAN": 2.65}}, {"hop": 2, "between_forms": ["C", "one that isn't listed"], "atoms_that_move_A": [["Mo", 3.1], ["La", 0.94]], "La_at_the_top": {"height_A": 0.45, "neighbours_A": {"Mo": [2.56, 2.64]}, "next_atom_beyond_those_A": 3.03, "Voronoi_volume_A3": 22.0, "Bader_charge_e": 0.81}, "top_over_the_lowest_form_eV": {"r²SCAN": 2.83}}, {"hop": 3, "between_forms": ["C", "B"], "atoms_that_move_A": [["Mo", 2.92], ["La", 0.98]], "La_at_the_top": {"height_A": 0.48, "neighbours_A": {"Mo": [2.55, 2.64]}, "next_atom_beyond_those_A": 3.03, "Voronoi_volume_A3": 22.0, "Bader_charge_e": 0.81}, "top_over_its_two_ends_eV": {"r²SCAN": [0.83, 1.03]}, "top_over_the_lowest_form_eV": {"r²SCAN": 2.87}}], "lowest_route_along_[1-10]": {"hops_in_a_repeat": 8, "repeat_A": {"[1-10]": 2.23, "[11-2]": 3.86}, "highest_hop": 3, "migration_barrier_eV": {"r²SCAN": 2.87, "PBEsol": 3.0, "RPBE": 2.72}}, "lowest_route_along_[11-2]": {"hops_in_a_repeat": 8, "repeat_A": {"[1-10]": 2.23, "[11-2]": 3.86}, "highest_hop": 3, "migration_barrier_eV": {"r²SCAN": 2.87, "PBEsol": 3.0, "RPBE": 2.72}}}], "result": {"in the perfect crystal": {"carried_in_r²SCAN_by": "La in place of Mo, with one Mo vacancy", "activation_energy_eV": {"r²SCAN": 3.99, "PBEsol": 3.89, "RPBE": 3.56}}, "along [1-10]": {"carried_in_r²SCAN_by": "La in place of Mo, with one Mo vacancy", "activation_energy_eV": {"r²SCAN": 2.98, "PBEsol": 3.04, "RPBE": 2.87}}, "along [11-2]": {"carried_in_r²SCAN_by": "La in place of Mo, with one Mo vacancy", "activation_energy_eV": {"r²SCAN": 2.98, "PBEsol": 3.04, "RPBE": 2.87}}, "segregation_energy_eV_negative_if_bound": {"r²SCAN": -2.11, "PBEsol": -1.84, "RPBE": -2.03}, "easiest_top_over_the_lowest_state_in_the_perfect_crystal_eV": {"r²SCAN": 0.87, "PBEsol": 1.2, "RPBE": 0.84}, "easiest_direction_less_the_perfect_crystal_eV": {"r²SCAN": -1.01, "PBEsol": -0.85, "RPBE": -0.69}, "agreement": "The methods agree on the sign. In r²SCAN, PBEsol and RPBE the activation energy is lower along the boundary. They span 0.32 eV, or 32% of the largest.", "with_the_segregation_energy_counted": {"about": "That difference plus the segregation energy is the change in the activation energy of the flux of La, while it's dilute and in equilibrium with the perfect crystal. A strongly bound one soon fills its sites, and then gains less.", "easiest_direction_less_the_perfect_crystal_eV": {"r²SCAN": -3.11, "PBEsol": -2.69, "RPBE": -2.72}, "agreement": "The methods agree on the sign. In r²SCAN, PBEsol and RPBE that flux has a lower activation energy along the boundary. They span 0.42 eV, or 14% of the largest."}, "log10_rates": {"about": "The common logarithm of (kT/h) exp(−E/kT), per second, with that activation energy as E. The prefactor is assumed, and entropies and correlation are left out, so it may be off by a few powers of ten.", "at_100_C": {"easiest direction": {"r²SCAN": -27.4, "PBEsol": -28.2, "RPBE": -25.9, "spread": 2.3}, "perfect crystal": {"r²SCAN": -41.0, "PBEsol": -39.6, "RPBE": -35.2, "spread": 5.8}}, "at_400_C": {"easiest direction": {"r²SCAN": -9.2, "PBEsol": -9.6, "RPBE": -8.3, "spread": 1.3}, "perfect crystal": {"r²SCAN": -16.7, "PBEsol": -16.0, "RPBE": -13.5, "spread": 3.2}}}}, "structures": {"of": "La in place of Mo, with one Mo vacancy, at the boundary, relaxed in r²SCAN", "cell_A": [[8.9117, 0.0, 0.0], [4.4559, 7.7178, 0.0], [0.0, 0.0, 27.8113]], "boundary_at_z_A": 13.91, "symbols": "Mo Mo Mo Mo Mo Mo Mo Mo Mo Mo Mo Mo Mo Mo Mo Mo Mo Mo Mo Mo Mo Mo Mo Mo Mo Mo Mo Mo Mo Mo Mo Mo Mo Mo Mo Mo Mo Mo Mo Mo Mo Mo Mo Mo Mo Mo Mo Mo Mo Mo Mo Mo Mo Mo Mo Mo Mo Mo Mo Mo Mo Mo Mo Mo Mo Mo Mo Mo Mo Mo Mo Mo Mo Mo Mo Mo Mo Mo Mo Mo Mo Mo Mo Mo Mo Mo Mo Mo Mo Mo Mo Mo Mo Mo Mo Mo Mo Mo Mo Mo Mo Mo Mo Mo Mo Mo Mo Mo Mo Mo Mo Mo Mo Mo Mo Mo Mo Mo La", "lowest_form_A": [[3.34, 1.93, 0.01], [1.06, 0.78, 1.22], [5.52, 3.34, 1.92], [5.62, 3.09, 25.91], [1.17, 0.51, 26.6], [5.57, 5.79, 0.01], [3.29, 4.64, 1.22], [7.74, 7.2, 1.92], [7.85, 6.95, 25.91], [3.4, 4.37, 26.6], [7.8, 1.93, 0.01], [5.51, 0.78, 1.22], [9.97, 3.34, 1.92], [10.08, 3.09, 25.91], [5.63, 0.51, 26.6], [10.03, 5.79, 0.01], [7.74, 4.64, 1.22], [12.2, 7.2, 1.92], [12.31, 6.95, 25.91], [7.85, 4.37, 26.6], [3.29, 2.05, 2.85], [1.07, 0.76, 3.79], [5.52, 3.33, 4.67], [3.3, 2.04, 5.58], [1.07, 0.74, 6.49], [5.53, 3.31, 7.43], [3.32, 2.02, 8.32], [1.08, 0.73, 9.19], [5.54, 3.29, 10.2], [3.36, 2.02, 11.06], [1.08, 0.71, 11.8], [2.76, 1.59, 13.92], [1.14, 0.58, 16.02], [3.42, 1.89, 16.76], [5.6, 3.14, 17.62], [1.15, 0.56, 18.64], [3.39, 1.85, 19.5], [5.61, 3.12, 20.39], [1.16, 0.54, 21.33], [3.39, 1.82, 22.24], [5.62, 3.1, 23.15], [1.16, 0.53, 24.03], [3.4, 1.8, 24.97], [5.52, 5.91, 2.85], [3.3, 4.61, 3.78], [7.75, 7.18, 4.67], [5.52, 5.89, 5.58], [3.3, 4.6, 6.5], [7.76, 7.17, 7.4], [5.53, 5.86, 8.32], [3.31, 4.58, 9.23], [7.76, 7.15, 10.07], [5.54, 5.8, 11.06], [3.3, 4.56, 11.99], [7.84, 7.09, 12.64], [5.57, 6.48, 13.89], [7.88, 6.98, 15.17], [3.35, 4.45, 15.84], [5.6, 5.67, 16.76], [7.83, 7.0, 17.74], [3.38, 4.42, 18.59], [5.61, 5.69, 19.5], [7.84, 6.98, 20.43], [3.39, 4.4, 21.33], [5.62, 5.67, 22.24], [7.85, 6.96, 23.15], [3.39, 4.39, 24.04], [5.62, 5.66, 24.97], [7.74, 2.05, 2.85], [5.52, 0.75, 3.79], [9.98, 3.33, 4.67], [7.75, 2.04, 5.58], [5.53, 0.74, 6.49], [9.99, 3.31, 7.4], [7.75, 2.02, 8.32], [5.54, 0.72, 9.23], [9.99, 3.29, 10.08], [7.72, 2.02, 11.06], [5.54, 0.68, 11.98], [10.0, 3.32, 12.66], [8.38, 1.58, 13.93], [10.05, 3.24, 15.19], [5.59, 0.57, 15.82], [7.78, 1.89, 16.76], [10.06, 3.14, 17.75], [5.6, 0.57, 18.59], [7.82, 1.85, 19.5], [10.06, 3.13, 20.42], [5.61, 0.55, 21.33], [7.84, 1.82, 22.24], [10.07, 3.1, 23.15], [5.62, 0.53, 24.04], [7.85, 1.8, 24.97], [9.97, 5.91, 2.85], [7.75, 4.61, 3.78], [12.21, 7.19, 4.67], [9.98, 5.89, 5.57], [7.75, 4.6, 6.5], [12.21, 7.17, 7.4], [9.99, 5.87, 8.3], [7.76, 4.58, 9.23], [12.22, 7.15, 10.08], [10.0, 5.85, 11.0], [7.79, 4.57, 11.99], [12.16, 7.09, 12.65], [10.02, 5.78, 13.91], [12.22, 6.98, 15.17], [7.84, 4.45, 15.84], [10.05, 5.72, 16.82], [12.28, 7.0, 17.75], [7.83, 4.42, 18.59], [10.06, 5.71, 19.52], [12.29, 6.98, 20.43], [7.84, 4.4, 21.33], [10.07, 5.68, 22.25], [12.3, 6.96, 23.15], [7.84, 4.39, 24.04], [10.08, 5.66, 24.97], [5.57, 3.22, 13.91]], "top_of_the_easiest_route_A": [[3.34, 1.93, 0.01], [1.06, 0.78, 1.22], [5.52, 3.34, 1.92], [5.62, 3.09, 25.91], [1.17, 0.51, 26.6], [5.57, 5.79, 0.01], [3.29, 4.64, 1.22], [7.74, 7.2, 1.92], [7.85, 6.95, 25.91], [3.4, 4.37, 26.6], [7.8, 1.93, 0.01], [5.51, 0.78, 1.22], [9.97, 3.34, 1.92], [10.08, 3.09, 25.91], [5.63, 0.51, 26.6], [10.03, 5.79, 0.01], [7.74, 4.64, 1.22], [12.2, 7.2, 1.92], [12.31, 6.95, 25.91], [7.85, 4.37, 26.6], [3.28, 2.06, 2.86], [1.05, 0.77, 3.78], [5.5, 3.35, 4.68], [3.27, 2.06, 5.58], [1.03, 0.78, 6.52], [5.49, 3.34, 7.4], [3.26, 2.06, 8.3], [1.04, 0.77, 9.28], [5.49, 3.36, 10.1], [3.31, 2.07, 11.01], [5.43, 3.34, 12.69], [3.52, 1.87, 14.0], [5.63, 3.14, 15.18], [1.25, 0.5, 15.81], [3.42, 1.77, 16.8], [5.64, 3.1, 17.74], [1.2, 0.51, 18.6], [3.42, 1.8, 19.51], [5.65, 3.08, 20.42], [1.18, 0.52, 21.32], [3.41, 1.79, 22.25], [5.64, 3.08, 23.15], [1.18, 0.52, 24.04], [3.4, 1.79, 24.97], [5.51, 5.92, 2.85], [3.28, 4.63, 3.78], [7.73, 7.21, 4.68], [5.5, 5.92, 5.58], [3.26, 4.63, 6.49], [7.71, 7.21, 7.4], [5.49, 5.92, 8.31], [3.25, 4.63, 9.22], [7.7, 7.19, 10.1], [5.48, 5.86, 11.01], [3.21, 4.61, 12.14], [7.49, 7.31, 12.64], [5.62, 5.73, 13.94], [7.94, 6.91, 15.02], [3.43, 4.38, 15.85], [5.68, 5.7, 16.79], [7.87, 6.96, 17.71], [3.42, 4.37, 18.6], [5.65, 5.66, 19.51], [7.88, 6.94, 20.42], [3.42, 4.37, 21.33], [5.64, 5.66, 22.24], [7.87, 6.94, 23.15], [3.41, 4.37, 24.04], [5.63, 5.65, 24.97], [7.74, 2.06, 2.86], [5.5, 0.77, 3.78], [9.96, 3.35, 4.68], [7.72, 2.06, 5.57], [5.5, 0.78, 6.49], [9.94, 3.35, 7.4], [7.71, 2.06, 8.34], [5.47, 0.74, 9.22], [9.94, 3.38, 10.06], [7.66, 2.1, 10.94], [5.44, 0.7, 11.95], [10.19, 2.5, 12.43], [10.24, 3.21, 15.02], [5.66, 0.5, 15.92], [7.92, 1.79, 16.8], [10.13, 3.09, 17.69], [5.66, 0.51, 18.6], [7.88, 1.8, 19.48], [10.11, 3.09, 20.41], [5.65, 0.51, 21.33], [7.87, 1.79, 22.25], [10.1, 3.08, 23.15], [5.63, 0.52, 24.04], [7.86, 1.79, 24.97], [9.96, 5.92, 2.86], [7.74, 4.63, 3.78], [12.19, 7.21, 4.68], [9.95, 5.92, 5.58], [7.72, 4.63, 6.5], [12.18, 7.21, 7.4], [9.94, 5.93, 8.32], [7.71, 4.65, 9.21], [12.17, 7.16, 10.07], [9.91, 5.9, 11.13], [7.73, 4.72, 12.04], [12.37, 7.14, 12.55], [10.0, 5.71, 13.89], [12.28, 6.81, 15.04], [7.9, 4.4, 15.91], [10.09, 5.67, 16.8], [12.35, 6.94, 17.7], [7.88, 4.37, 18.61], [10.1, 5.66, 19.5], [12.33, 6.94, 20.42], [7.87, 4.36, 21.33], [10.1, 5.65, 22.25], [12.32, 6.94, 23.15], [7.86, 4.38, 24.04], [10.09, 5.65, 24.97], [-1.0, 1.91, 13.82]]}, "run_times": ["search for forms and paths on the learned potential PET-MAD, 30 runs (119 to 129 atoms): 2 to 3,777 s each on 8 vCPUs (AMD EPYC 9755).", "search for forms and paths on the learned potential PET-MAD, 3 runs (119 to 121 atoms): 30 to 6,537 s each on 16 vCPUs (AMD EPYC 9755).", "force constants on the learned potential PET-MAD, from which DFT's optimiser starts, 20 runs (119 to 121 atoms): 37 to 223 s each on 8 vCPUs (AMD EPYC 9755).", "r²SCAN relaxations of forms, paths and saddles in the DFT code, 32 runs (119 to 121 atoms): 11 to 166 s each on one H100.", "r²SCAN single point, with a search for lower electronic states, in the DFT code, 19 runs (119 to 128 atoms): 33 to 62 s each on one H100.", "PBEsol stresses of the perfect crystal, for its lattice, in the DFT code (1 atoms): 5 s on 16 vCPUs (AMD EPYC).", "PBEsol single point, with a search for lower electronic states, in the DFT code, 10 runs (119 to 128 atoms): 20 to 29 s each on one H100.", "RPBE stresses of the perfect crystal, for its lattice, in the DFT code (1 atoms): 4 s on 16 vCPUs (AMD EPYC).", "RPBE single point, with a search for lower electronic states, in the DFT code, 10 runs (119 to 128 atoms): 20 to 37 s each on one H100.", "r²SCAN single point, with a search for lower electronic states, in the DFT code, 2 runs (120 to 128 atoms): 265 to 537 s each on 16 vCPUs (AMD EPYC).", "PBEsol single point, with a search for lower electronic states, in the DFT code, 2 runs (120 to 128 atoms): 143 to 201 s each on 16 vCPUs (AMD EPYC).", "RPBE single point, with a search for lower electronic states, in the DFT code, 2 runs (120 to 128 atoms): 108 to 193 s each on 16 vCPUs (AMD EPYC).", "r²SCAN relaxations of forms, paths and saddles in the DFT code, 4 runs (127 to 128 atoms): 589 to 1,581 s each on 8 vCPUs (AMD EPYC 9755)."]}